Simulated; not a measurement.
{"formula": "C11H9F2NO3", "space_group": "P2_1", "property": "band gap under pressure", "method": {"name": "r²SCAN+rVV10, from cells of slightly less and more volume with the shape and atoms relaxed, at 0 K", "program": "dft", "known_error": "In our tests of r²SCAN on nine mostly stiff crystals without moments, the gap's dE/d ln V was on average 1.0 eV from the measured one and its dE/dP 7 meV per GPa, though a soft crystal's error per GPa can be many times that."}, "notes": ["Its molecules, chains or layers are only weakly bound to one another, so the modulus, and any slope per GPa, is rough.", "The remaining notes are on the crystal's structure and ground state.", "In a crystal of molecules, the gap in r²SCAN+rVV10 was typically 35 to 45% narrower than by G₀W₀ in our tests."], "caution": "Some of these results are doubtful; see the notes after them.", "structure": {"cell": {"a": 6.857, "b": 10.388, "c": 7.023, "beta": 100.4}, "sites": [["C", "2a", 0.0492, 0, 0.1679], ["C", "2a", 0.09, 0.0752, 0.0164], ["C", "2a", 0.1354, 0.8794, 0.2067], ["C", "2a", 0.2178, 0.0279, 0.9022], ["C", "2a", 0.263, 0.8363, 0.0892], ["C", "2a", 0.2855, 0.3267, 0.3248], ["C", "2a", 0.2817, 0.4308, 0.4766], ["C", "2a", 0.3068, 0.9078, 0.9348], ["C", "2a", 0.3506, 0.3821, 0.1429], ["C", "2a", 0.3799, 0.7654, 0.6848], ["C", "2a", 0.4411, 0.2237, 0.396], ["H", "2a", 0.0207, 0.1679, 0.9832], ["H", "2a", 0.0546, 0.5354, 0.7456], ["H", "2a", 0.1051, 0.8201, 0.3249], ["H", "2a", 0.1349, 0.288, 0.2897], ["H", "2a", 0.1875, 0.6035, 0.503], ["H", "2a", 0.2846, 0.3313, 0.0105], ["H", "2a", 0.3197, 0.4844, 0.1228], ["H", "2a", 0.3975, 0.1282, 0.3376], ["H", "2a", 0.4754, 0.2167, 0.5532], ["O", "2a", 0.1761, 0.5319, 0.4037], ["O", "2a", 0.2087, 0.7229, 0.6429], ["O", "2a", 0.3633, 0.4221, 0.6448], ["N", "2a", 0.4347, 0.8589, 0.8165], ["F", "2a", 0.2569, 0.0978, 0.7534], ["F", "2a", 0.3489, 0.7202, 0.12]], "relaxed_in": "r²SCAN+rVV10", "starting_structure": "a measured one from the Crystallography Open Database"}, "values": {"gap_slope_with_pressure_meV_per_GPa": -37.7, "gap_slope_with_log_volume_eV": 0.52, "least_direct_gap_slope_with_log_volume_eV": 0.86, "hydrostatic_bulk_modulus_GPa": 13.9}, "ground_state": {"method": "r²SCAN+rVV10", "program": "dft", "energy_above_hull_meV_per_atom": 256, "band_gap_eV": 4.74, "magnetic_order": "none"}, "notes_on_the_results": {"notes": ["With 2% less and more volume (steps of 0.02 in ln V), and the shape and atoms relaxed, the pressure changes by +0.30 and −0.25 GPa, which is a bulk modulus of 13.9 GPa. Each 1% of volume changes a by 0.30%, b by 0.39% and c by 0.26%, and the angles too.", "The r²SCAN+rVV10 gap changes by −12 meV when squeezed and by +9 meV when stretched, so dE/d ln V is 0.52 eV and dE/dP is −37.7 meV per GPa.", "The least direct gap changes by −18 meV when squeezed and by +16 meV when stretched, so its dE/d ln V is 0.86 eV and its dE/dP is −62.0 meV per GPa.", "A slope of under 1 eV in the volume is within the method's error, so even its sign is unsure.", "The remaining notes are on the crystal's structure and ground state.", "Its volume ends 5% smaller than in the measured structure from which it began. The calculation leaves out thermal and zero-point expansion."]}, "run_times": {"this_property": ["r²SCAN+rVV10 relaxation in a fixed cell, 9 runs (52 atoms, 90 k-points): from 38 s (1 step) to 4.5 min (11 steps) on 16 vCPUs (Intel Xeon), summing to 20 min.", "r²SCAN+rVV10 single point with band energies, 3 runs (52 atoms, 24 k-points): from 27 s (bands at 37 k-points) to 33 s (bands at 43 k-points) on 16 vCPUs (Intel Xeon), summing to 88 s.", "Together these used 5.7 vCPU-hours."]}}